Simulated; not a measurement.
{"formula": "La3Si2", "space_group": "P4/mbm", "property": "surface energy and work function", "of": {"face": "(1 1 0)", "termination": "half a plane of La, with La at 0.83 Å beneath it as cut"}, "method": {"name": "r²SCAN on a slab", "program": "dft", "known_error": "In our r²SCAN tests on four faces of Fe and Ni, work functions were 0.25 to 1.0 eV too low, and Fe's mean surface energy matched measurement; other magnets' are untested."}, "notes": ["The slab was started in the crystal's magnetic order, and no other was tried at the face.", "The surface stress is rough: in our test on one face of a metal, it went from 0.8 to 1.9 N/m with the mesh and the thickness.", "The cut leaves half of one plane on each side, and a face that ends in a whole plane can have very different values.", "The slab is bare and stoichiometric. A learned potential (PET-OMat) chose its cut and starting positions, from which r²SCAN relaxed it. A reconstruction may have been missed, and no other thickness was tried."], "caution": "The crystal's structure or ground state is in some doubt; see the notes after the results.", "structure": {"cell": {"a": 7.954, "c": 4.471}, "sites": [["La", "2a", 0, 0, 0], ["La", "4h", 0.1763, 0.6763, 0.5], ["Si", "4g", 0.3915, 0.8915, 0]], "relaxed_in": "r²SCAN", "starting_structure": "a calculated one from the Materials Project", "slab": {"atoms": 20, "thickness_A": 11.2, "surface_cell": {"a": 4.47, "b": 11.25, "gamma": 90.0}}}, "values": {"surface_energy_J_per_m2": 0.95, "work_function_eV": 2.6, "tensile_surface_stress_averaged_over_directions_N_per_m": 1.1, "outer_atoms_move_out_from_slab_middle_A": {"La": -0.12}}, "ground_state": {"method": "r²SCAN", "program": "dft", "energy_above_hull_meV_per_atom": 12, "magnetic_order": "ferromagnetic", "kind_of_order_is_decided_in_this_method": false}, "notes_on_the_results": {"notes": ["The cut breaks 15.9 La–La (3.69 Å) and 15.9 La–Si (3.23 to 3.30 Å) bonds per nm², for the two new faces together.", "Another cut of this face gives 1.02 J/m², as the mean of its two sides.", "The remaining notes are on the crystal's structure and ground state.", "The magnetic order is undecided, since the lowest states are too close to rank with confidence. DFT often gives a metal weak moments that the real one lacks, so this one's may not be real."]}, "run_times": {"this_property": ["The learned potential PET-OMat, first guess at the structure, which DFT may not use (10 atoms): 9 s on 4 vCPUs (AMD EPYC).", "The learned potential PET-OMat, screening and relaxations of candidate slabs, 3 runs (at most 96 atoms): from 30 s (1 face) to 3.2 min (11 faces) on 16 vCPUs, summing to 4.5 min.", "r²SCAN relaxation in a fixed cell, 5 runs (spin-polarised, cell with vacuum): from 89 s (20 atoms, 36 k-points, 5 steps) to 3.1 min (30 atoms, 25 k-points, 6 steps) on 16 vCPUs (AMD EPYC), summing to 10 min.", "r²SCAN single point, 8 runs (spin-polarised): from 36 s (10 atoms, 819 k-points) to 2.4 min (30 atoms, 49 k-points, cell with vacuum) on 16 vCPUs, summing to 11 min.", "Together these used 7.0 vCPU-hours.", "These runs were for 5 cuts of its faces together."]}}